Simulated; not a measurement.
{"formula": "YRh5InAs2", "space_group": "P4/mmm", "property": "electric field gradients and quadrupole couplings", "method": {"name": "r²SCAN", "program": "dft", "known_error": "In our tests on 74 crystals, 83 quadrupole couplings of various elements lay typically 10% from the measured ones, and within 25% four times in five, though small ones can be far off."}, "notes": ["The gradients are for atoms at rest. Vzz is the tensor's principal value of largest size. A coupling is the size of eQVzz/h, for the isotope's tabulated quadrupole moment Q (Stone, IAEA, INDC(NDS)-0833, 2021). A site's number counts its element's sites in the structure's order.", "Spin–orbit coupling is left out, which can move the gradients at and beside In. In our tests it moved some heavy elements' by next to nothing, and Bi's in Bi₂Se₃ by over half."], "caution": "Some of these results are doubtful; see the notes after them.", "structure": {"cell": {"a": 4.144, "c": 8.614}, "sites": [["Y", "1a", 0, 0, 0], ["Rh", "1d", 0.5, 0.5, 0.5], ["Rh", "4i", 0, 0.5, 0.2801], ["In", "1b", 0, 0, 0.5], ["As", "2h", 0.5, 0.5, 0.1456]], "relaxed_in": "r²SCAN", "starting_structure": "a calculated one from the Alexandria database"}, "values": {"sites": {"Y": {"Vzz_1e21_V_per_m2": -7.63, "asymmetry": 0.0}, "Rh1": {"Vzz_1e21_V_per_m2": -1.91, "asymmetry": 0.0}, "Rh2": {"Vzz_1e21_V_per_m2": 1.49, "asymmetry": 0.52}, "In": {"Vzz_1e21_V_per_m2": -0.05, "asymmetry": 0.0, "isotope": "115In", "quadrupole_coupling_size_MHz": 0.949, "highest_NQR_line_MHz": 0.158}, "As": {"Vzz_1e21_V_per_m2": 11.9, "asymmetry": 0.0, "Vzz_axis": "along c (towards a neighbouring As)", "isotope": "75As", "quadrupole_coupling_size_MHz": 89.5, "highest_NQR_line_MHz": 44.8}}}, "ground_state": {"method": "r²SCAN", "program": "dft", "energy_above_hull_meV_per_atom": 53, "magnetic_order": "none"}, "notes_on_the_results": {"notes": ["By Löwdin's projections, As's p orbital along the axis of Vzz holds 1.06 electrons, and the two across it 1.24 each on average. These counts move charge from anions to cations, so they compare only between sites with like neighbours, and to about 0.03 electron. In our tests an imbalance of under 0.2 electron followed the gradient poorly.", "At Y, Rh1, Rh2 and In, a coarser mesh of k-points may change the gradient by up to a quarter, or by 0.04 × 10²¹ V/m² where it is small."]}, "run_times": {"this_property": ["r²SCAN single point with electric field gradients (9 atoms, 2,700 k-points): 16 s on 16 vCPUs (AMD EPYC).", "r²SCAN single point with electric field gradients (9 atoms, 1,210 k-points): 32 s on 4 vCPUs (AMD EPYC).", "r²SCAN single point (9 atoms, 576 k-points): 23 s on 4 vCPUs (AMD EPYC).", "Together these used 7.9 vCPU-minutes."]}}